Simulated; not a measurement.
{"formula": "C16H11NOS2", "space_group": "P-1", "property": "effective masses", "method": {"name": "r²SCAN+rVV10 without spin–orbit coupling or phonons, as the bare bands' conductivity masses, averaged over each edge's carriers at 300 K", "program": "The DFT code and BoltzTraP2 26.3.1"}, "notes": ["A carrier's mass is the harmonic mean over directions.", "The distance to the next band is the least at one k-point, among the states within 0.1 eV of the edge.", "Values are capped at 50 mₑ. A heavier mass is only rough, and the interpolation's noise can make it far too light.", "Coordinates of k are in the reciprocal axes of the conventional cell.", "The remaining notes are on the crystal's structure and ground state.", "In a crystal of molecules, the gap in r²SCAN+rVV10 was typically 35 to 45% narrower than by G₀W₀ in our tests."], "structure": {"cell": {"a": 8.608, "b": 8.498, "c": 10.204, "alpha": 87.37, "beta": 67.83, "gamma": 70.74}, "sites": [["C", "2i", 0.0507, 0.3666, 0.3054], ["C", "2i", 0.1054, 0.0102, 0.7241], ["C", "2i", 0.1236, 0.5607, 0.5787], ["C", "2i", 0.1382, 0.879, 0.8079], ["C", "2i", 0.2298, 1.0038, 0.5876], ["C", "2i", 0.278, 0.3215, 0.0259], ["C", "2i", 0.2672, 0.4207, 0.5666], ["C", "2i", 0.2884, 0.2048, 0.9284], ["C", "2i", 0.2953, 0.7435, 0.7571], ["C", "2i", 0.3874, 0.8682, 0.5367], ["C", "2i", 0.407, 0.4016, 0.4314], ["C", "2i", 0.3914, 0.8916, 0.1535], ["C", "2i", 0.4319, 0.3324, 0.0342], ["C", "2i", 0.4032, 0.7738, 0.0569], ["C", "2i", 0.4233, 0.7377, 0.621], ["C", "2i", 0.4541, 0.097, 0.84], ["H", "2i", -0.0169, 0.1166, 0.7644], ["H", "2i", 0.0397, 0.8821, 0.9133], ["H", "2i", 0.1679, 0.1971, 0.9228], ["H", "2i", 0.2048, 0.1029, 0.5196], ["H", "2i", 0.2716, 0.3376, 0.6497], ["H", "2i", 0.2632, 0.9771, 0.2223], ["H", "2i", 0.2833, 0.7649, 0.0507], ["H", "2i", 0.3201, 0.64, 0.8211], ["H", "2i", 0.4221, 0.4216, 0.1119], ["H", "2i", 0.4624, 0.0011, 0.7686], ["H", "2i", 0.4826, 0.8643, 0.4302], ["O", "2i", 0.1711, 0.2541, 0.3214], ["N", "2i", 0.3733, 0.5219, 0.3473], ["S", "2i", 0.0654, 0.455, 0.1404], ["S", "2i", 0.1741, 0.6574, 0.4247]], "relaxed_in": "r²SCAN+rVV10", "starting_structure": "a measured one from the Crystallography Open Database"}, "values": {"electron_mass_mₑ": 13, "electron_masses_by_direction_mₑ": {"along a": 4.5, "at 5° from the normal to the ac plane": "over 50", "normal to the ab plane": "over 50"}, "electron_density_of_states_mass_mₑ": 12, "effective_density_of_conduction_states_at_300_K_per_cm3": 1.1e+21, "conduction_bottom_at": "zone-boundary point k = (0, 0.5, 0)", "distance_to_the_next_conduction_band_eV": 0.04, "hole_mass_mₑ": 6.7, "hole_masses_by_direction_mₑ": {"at 2° from b": 3.9, "at 18° from a": 5.4, "normal to the ab plane": "over 50"}, "hole_density_of_states_mass_mₑ": 6.1, "effective_density_of_valence_states_at_300_K_per_cm3": 3.8e+20, "valence_top_at": "Γ", "distance_to_the_next_valence_band_eV": 0.07}, "ground_state": {"method": "r²SCAN+rVV10", "program": "dft", "energy_above_hull_meV_per_atom": 221, "magnetic_order": "none"}, "notes_on_the_results": {"notes": ["The conduction band comes within 0.02 eV of its bottom at Γ too.", "Electrons, whose edge lies at the zone-boundary point k = (0, 0.5, 0): 4.51 mₑ along a, 190 at 5° from the normal to the ac plane and 440 normal to the ab plane, with a harmonic mean of 13.1. Their band comes within 0.02 eV of that edge at Γ, where the gap counts as direct. Their density-of-states mass, with all bands and valleys, is 12.3 mₑ. At the edge's own wavevector, the next band lies 0.30 eV higher. Among the states within 0.1 eV of the edge, that vertical distance falls to about 0.04 eV.", "Holes, whose edge lies at Γ: 3.89 mₑ at 2° from b, 5.40 at 18° from a and 120 normal to the ab plane, with a harmonic mean of 6.66. Their density-of-states mass, with all bands and valleys, is 6.11 mₑ. At the edge's own wavevector, the next band lies 0.24 eV lower. Among the states within 0.1 eV of the edge, that vertical distance falls to about 0.07 eV.", "The remaining notes are on the crystal's structure and ground state.", "Its volume ends 8% smaller than in the measured structure from which it began. The calculation leaves out thermal and zero-point expansion."], "on_the_method": {"known_error": "We have no test on crystals of molecules or on bands as narrow as its electrons' and holes', whose masses depend strongly on the functional, and whose real carriers often hop as small polarons."}}, "run_times": {"this_property": ["r²SCAN+rVV10 single point with band energies, 6 runs (62 atoms, 18 k-points): from 12 s (bands at 1 k-point) to 95 s (bands at 320 k-points) on 16 vCPUs (Intel Xeon), summing to 5.5 min.", "BoltzTraP2, band interpolation and Boltzmann transport (62 atoms, 7 bands, 553 irreducible k-points): 5 s on 4 vCPUs (Intel Xeon).", "Together these used 88 vCPU-minutes."]}}